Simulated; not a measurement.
{"series": "Core levels after adsorption of HfCl4 on monoclinic HfO₂(001)", "what_changes": "how the surface is ended", "about": "These values are gathered from the members' own records, and the series may have further members that aren't given here. A pair of members is compared in the methods that have both. The methods disagree on it if two put it in opposite orders, each by more than any stated margin, and it's otherwise too close to tell if one is within that margin. Signs are counted likewise. A percentage is null where the mean size is within the margin. Agreement between methods doesn't show that they're right.", "quantities": [{"quantity": "Hf 4f7/2 binding energy from the clean face's vacuum level, in eV", "methods_and_checks": ["Plane-wave PAW DFT in VASP 6.6.1, as the difference of total energies with and without a core hole, corrected on a surface for the hole's periodic images. Each functional takes the same structure, which r²SCAN+rVV10 in our DFT code relaxed, mostly from a learned potential's proposal. Each element's binding energies are tied to one measured line, so the functionals' agreement on their size shows little, and it's their changes between members that test them. The runs have a frozen core, and on our test molecules r²SCAN's 2p shifts of Al, Si, P and S were on average 6 to 7% larger than all-electron PySCF's, by up to 0.6 eV, and some metals' were off by as large a share or more. A small shift whose initial- and final-state parts nearly cancel can be off by a larger one. A member with unlike atoms of an element gives the sort that its note names. Unless the quantity names an element, that atom can be of another element from one member to the next, as the one that binds comes first. Outside metals each face has its own zero, its vacuum level, so a change of binding energy between faces includes that of their potentials, and spectra wouldn't show it as it stands. Members can differ in their site and coverage, and their own records have the known errors."], "members": [{"member": "bare monoclinic HfO₂(001)", "note": "4f7/2 of Hf in HfCl4, bonded to 4 Cl, and to 2 O of the surface; its own record has a doubt; its sort is unchecked against measurements", "r²SCAN": 22.41, "HSE06": 22.41, "PBEsol": 22.01}, {"member": "fluorinated monoclinic HfO₂(001), with 7.6 bridging F per nm²", "note": "4f7/2 of Hf in HfCl4, bonded to 4 Cl, and to O and F of the surface; its sort is unchecked against measurements", "r²SCAN": 23.04, "HSE06": 23.08, "PBEsol": 22.6}, {"member": "aminated monoclinic HfO₂(001), with 3.8 bridging NH₂ and 3.8 bridging OH per nm²", "note": "4f7/2 of Hf in HfCl4, bonded to 4 Cl, and to O and N of the surface; its sort is unchecked against measurements", "r²SCAN": 21.6, "HSE06": 21.61, "PBEsol": 21.17}, {"member": "hydroxylated monoclinic HfO₂(001), with 7.6 bridging OH per nm²", "note": "4f7/2 of Hf in HfCl4, bonded to 4 Cl, and to 3 O of the surface; its own record has a doubt; its sort is unchecked against measurements", "r²SCAN": 21.97, "HSE06": 21.99, "PBEsol": 21.53}], "agreement": {"margin": 0.1, "all methods": {"on_each_member's_sign": {"agree": 4, "disagree": 0}, "on_each_pair's_order": {"agree": 6, "disagree": 0}}, "HSE06 against r²SCAN": {"on_each_member's_sign": {"agree": 4, "disagree": 0}, "on_each_pair's_order": {"agree": 6, "disagree": 0}, "mean_difference": 0.0175, "mean_absolute_difference_as_percent_of_the_mean_size": 0.1, "mean_absolute_difference_in_changes_between_members_as_percent_of_their_mean_size": 2.7}, "PBEsol against r²SCAN": {"on_each_member's_sign": {"agree": 4, "disagree": 0}, "on_each_pair's_order": {"agree": 6, "disagree": 0}, "mean_difference": -0.427, "mean_absolute_difference_as_percent_of_the_mean_size": 1.9, "mean_absolute_difference_in_changes_between_members_as_percent_of_their_mean_size": 2.7}}}, {"quantity": "shift from free HfCl4's Hf bonded to 4 Cl, in eV", "methods_and_checks": ["Plane-wave PAW DFT in VASP 6.6.1, as the difference of total energies with and without a core hole, corrected on a surface for the hole's periodic images. Each functional takes the same structure, which r²SCAN+rVV10 in our DFT code relaxed, mostly from a learned potential's proposal. Each element's binding energies are tied to one measured line, so the functionals' agreement on their size shows little, and it's their changes between members that test them. The runs have a frozen core, and on our test molecules r²SCAN's 2p shifts of Al, Si, P and S were on average 6 to 7% larger than all-electron PySCF's, by up to 0.6 eV, and some metals' were off by as large a share or more. A small shift whose initial- and final-state parts nearly cancel can be off by a larger one. A member with unlike atoms of an element gives the sort that its note names. Unless the quantity names an element, that atom can be of another element from one member to the next, as the one that binds comes first. Outside metals each face has its own zero, its vacuum level, so a change of binding energy between faces includes that of their potentials, and spectra wouldn't show it as it stands. Members can differ in their site and coverage, and their own records have the known errors."], "members": [{"member": "bare monoclinic HfO₂(001)", "note": "4f7/2 of Hf in HfCl4, bonded to 4 Cl, and to 2 O of the surface; counted from free HfCl4's Hf bonded to 4 Cl; its own record has a doubt; its sort is unchecked against measurements", "r²SCAN": -1.86, "HSE06": -1.86, "PBEsol": -1.87}, {"member": "fluorinated monoclinic HfO₂(001), with 7.6 bridging F per nm²", "note": "4f7/2 of Hf in HfCl4, bonded to 4 Cl, and to O and F of the surface; counted from free HfCl4's Hf bonded to 4 Cl; its sort is unchecked against measurements", "r²SCAN": -1.23, "HSE06": -1.19, "PBEsol": -1.29}, {"member": "aminated monoclinic HfO₂(001), with 3.8 bridging NH₂ and 3.8 bridging OH per nm²", "note": "4f7/2 of Hf in HfCl4, bonded to 4 Cl, and to O and N of the surface; counted from free HfCl4's Hf bonded to 4 Cl; its sort is unchecked against measurements", "r²SCAN": -2.67, "HSE06": -2.66, "PBEsol": -2.71}, {"member": "hydroxylated monoclinic HfO₂(001), with 7.6 bridging OH per nm²", "note": "4f7/2 of Hf in HfCl4, bonded to 4 Cl, and to 3 O of the surface; counted from free HfCl4's Hf bonded to 4 Cl; its own record has a doubt; its sort is unchecked against measurements", "r²SCAN": -2.3, "HSE06": -2.28, "PBEsol": -2.36}], "agreement": {"margin": 0.1, "all methods": {"on_each_member's_sign": {"agree": 4, "disagree": 0}, "on_each_pair's_order": {"agree": 6, "disagree": 0}}, "HSE06 against r²SCAN": {"on_each_member's_sign": {"agree": 4, "disagree": 0}, "on_each_pair's_order": {"agree": 6, "disagree": 0}, "mean_difference": 0.0175, "mean_absolute_difference_as_percent_of_the_mean_size": 0.9, "mean_absolute_difference_in_changes_between_members_as_percent_of_their_mean_size": 2.7}, "PBEsol against r²SCAN": {"on_each_member's_sign": {"agree": 4, "disagree": 0}, "on_each_pair's_order": {"agree": 6, "disagree": 0}, "mean_difference": -0.0425, "mean_absolute_difference_as_percent_of_the_mean_size": 2.1, "mean_absolute_difference_in_changes_between_members_as_percent_of_their_mean_size": 3.6}}}, {"quantity": "Cl 2p3/2 binding energy from the clean face's vacuum level, in eV", "methods_and_checks": ["Plane-wave PAW DFT in VASP 6.6.1, as the difference of total energies with and without a core hole, corrected on a surface for the hole's periodic images. Each functional takes the same structure, which r²SCAN+rVV10 in our DFT code relaxed, mostly from a learned potential's proposal. Each element's binding energies are tied to one measured line, so the functionals' agreement on their size shows little, and it's their changes between members that test them. The runs have a frozen core, and on our test molecules r²SCAN's 2p shifts of Al, Si, P and S were on average 6 to 7% larger than all-electron PySCF's, by up to 0.6 eV, and some metals' were off by as large a share or more. A small shift whose initial- and final-state parts nearly cancel can be off by a larger one. A member with unlike atoms of an element gives the sort that its note names. Unless the quantity names an element, that atom can be of another element from one member to the next, as the one that binds comes first. Outside metals each face has its own zero, its vacuum level, so a change of binding energy between faces includes that of their potentials, and spectra wouldn't show it as it stands. Members can differ in their site and coverage, and their own records have the known errors."], "members": [{"member": "bare monoclinic HfO₂(001)", "note": "2p3/2 of Cl in HfCl4, bonded to Hf, and to 2 Hf of the surface; its own record has a doubt; its sort is unchecked against measurements", "r²SCAN": 205.02, "HSE06": 205.04, "PBEsol": 205.0}, {"member": "fluorinated monoclinic HfO₂(001), with 7.6 bridging F per nm²", "note": "2p3/2 of Cl in HfCl4, bonded to Hf, and to Hf of the surface; its sort is unchecked against measurements", "r²SCAN": 204.74, "HSE06": 204.8, "PBEsol": 204.73}, {"member": "aminated monoclinic HfO₂(001), with 3.8 bridging NH₂ and 3.8 bridging OH per nm²", "note": "2p3/2 of Cl in HfCl4, bonded to Hf, and to Hf of the surface; its sort is unchecked against measurements", "r²SCAN": 203.13, "HSE06": 203.12, "PBEsol": 203.14}, {"member": "hydroxylated monoclinic HfO₂(001), with 7.6 bridging OH per nm²", "note": "2p3/2 of Cl in HfCl4, bonded to Hf, and to Hf of the surface; the mean of 1 at 203.32 and 1 at 203.88 in r²SCAN; its own record has a doubt; its sort is unchecked against measurements", "r²SCAN": 203.6, "HSE06": 203.63, "PBEsol": 203.63}], "agreement": {"margin": 0.1, "all methods": {"on_each_member's_sign": {"agree": 4, "disagree": 0}, "on_each_pair's_order": {"agree": 6, "disagree": 0}}, "HSE06 against r²SCAN": {"on_each_member's_sign": {"agree": 4, "disagree": 0}, "on_each_pair's_order": {"agree": 6, "disagree": 0}, "mean_difference": 0.025, "mean_absolute_difference_as_percent_of_the_mean_size": 0.0, "mean_absolute_difference_in_changes_between_members_as_percent_of_their_mean_size": 3.2}, "PBEsol against r²SCAN": {"on_each_member's_sign": {"agree": 4, "disagree": 0}, "on_each_pair's_order": {"agree": 6, "disagree": 0}, "mean_difference": 0.0025, "mean_absolute_difference_as_percent_of_the_mean_size": 0.0, "mean_absolute_difference_in_changes_between_members_as_percent_of_their_mean_size": 2.5}}}, {"quantity": "shift from free HfCl4's Cl bonded to Hf, in eV", "methods_and_checks": ["Plane-wave PAW DFT in VASP 6.6.1, as the difference of total energies with and without a core hole, corrected on a surface for the hole's periodic images. Each functional takes the same structure, which r²SCAN+rVV10 in our DFT code relaxed, mostly from a learned potential's proposal. Each element's binding energies are tied to one measured line, so the functionals' agreement on their size shows little, and it's their changes between members that test them. The runs have a frozen core, and on our test molecules r²SCAN's 2p shifts of Al, Si, P and S were on average 6 to 7% larger than all-electron PySCF's, by up to 0.6 eV, and some metals' were off by as large a share or more. A small shift whose initial- and final-state parts nearly cancel can be off by a larger one. A member with unlike atoms of an element gives the sort that its note names. Unless the quantity names an element, that atom can be of another element from one member to the next, as the one that binds comes first. Outside metals each face has its own zero, its vacuum level, so a change of binding energy between faces includes that of their potentials, and spectra wouldn't show it as it stands. Members can differ in their site and coverage, and their own records have the known errors."], "members": [{"member": "bare monoclinic HfO₂(001)", "note": "2p3/2 of Cl in HfCl4, bonded to Hf, and to 2 Hf of the surface; counted from free HfCl4's Cl bonded to Hf; its own record has a doubt; its sort is unchecked against measurements", "r²SCAN": -1.11, "HSE06": -1.11, "PBEsol": -1.14}, {"member": "fluorinated monoclinic HfO₂(001), with 7.6 bridging F per nm²", "note": "2p3/2 of Cl in HfCl4, bonded to Hf, and to Hf of the surface; counted from free HfCl4's Cl bonded to Hf; its sort is unchecked against measurements", "r²SCAN": -1.39, "HSE06": -1.35, "PBEsol": -1.41}, {"member": "aminated monoclinic HfO₂(001), with 3.8 bridging NH₂ and 3.8 bridging OH per nm²", "note": "2p3/2 of Cl in HfCl4, bonded to Hf, and to Hf of the surface; counted from free HfCl4's Cl bonded to Hf; its sort is unchecked against measurements", "r²SCAN": -3.0, "HSE06": -3.03, "PBEsol": -3.0}, {"member": "hydroxylated monoclinic HfO₂(001), with 7.6 bridging OH per nm²", "note": "2p3/2 of Cl in HfCl4, bonded to Hf, and to Hf of the surface; the mean of 1 at -2.81 and 1 at -2.25 in r²SCAN; counted from free HfCl4's Cl bonded to Hf; its own record has a doubt; its sort is unchecked against measurements", "r²SCAN": -2.53, "HSE06": -2.52, "PBEsol": -2.51}], "agreement": {"margin": 0.1, "all methods": {"on_each_member's_sign": {"agree": 4, "disagree": 0}, "on_each_pair's_order": {"agree": 6, "disagree": 0}}, "HSE06 against r²SCAN": {"on_each_member's_sign": {"agree": 4, "disagree": 0}, "on_each_pair's_order": {"agree": 6, "disagree": 0}, "mean_difference": 0.005, "mean_absolute_difference_as_percent_of_the_mean_size": 1.0, "mean_absolute_difference_in_changes_between_members_as_percent_of_their_mean_size": 3.2}, "PBEsol against r²SCAN": {"on_each_member's_sign": {"agree": 4, "disagree": 0}, "on_each_pair's_order": {"agree": 6, "disagree": 0}, "mean_difference": -0.0075, "mean_absolute_difference_as_percent_of_the_mean_size": 0.9, "mean_absolute_difference_in_changes_between_members_as_percent_of_their_mean_size": 2.5}}}, {"quantity": "shift from the substrate's own line, of a surface atom that the species has changed, in eV", "methods_and_checks": ["Plane-wave PAW DFT in VASP 6.6.1, as the difference of total energies with and without a core hole, corrected on a surface for the hole's periodic images. Each functional takes the same structure, which r²SCAN+rVV10 in our DFT code relaxed, mostly from a learned potential's proposal. Each element's binding energies are tied to one measured line, so the functionals' agreement on their size shows little, and it's their changes between members that test them. The runs have a frozen core, and on our test molecules r²SCAN's 2p shifts of Al, Si, P and S were on average 6 to 7% larger than all-electron PySCF's, by up to 0.6 eV, and some metals' were off by as large a share or more. A small shift whose initial- and final-state parts nearly cancel can be off by a larger one. A member with unlike atoms of an element gives the sort that its note names. Unless the quantity names an element, that atom can be of another element from one member to the next, as the one that binds comes first. Outside metals each face has its own zero, its vacuum level, so a change of binding energy between faces includes that of their potentials, and spectra wouldn't show it as it stands. Members can differ in their site and coverage, and their own records have the known errors."], "members": [{"member": "bare monoclinic HfO₂(001)", "note": "4f7/2 of surface Hf bonded to 5 O, and to Cl of the species; its own record has a doubt; its sort is unchecked against measurements", "r²SCAN": 0.21, "HSE06": 0.23, "PBEsol": 0.21}, {"member": "fluorinated monoclinic HfO₂(001), with 7.6 bridging F per nm²", "note": "4f7/2 of surface Hf bonded to 4 O and 2 F, and to Cl of the species; the mean of 1 at 0.05 and 1 at 0.46 in r²SCAN; its sort is unchecked against measurements", "r²SCAN": 0.26, "HSE06": 0.27, "PBEsol": 0.23}, {"member": "aminated monoclinic HfO₂(001), with 3.8 bridging NH₂ and 3.8 bridging OH per nm²", "note": "4f7/2 of surface Hf bonded to 5 O and N, and to Cl of the species; its sort is unchecked against measurements", "r²SCAN": -0.24, "HSE06": -0.24, "PBEsol": -0.22}, {"member": "hydroxylated monoclinic HfO₂(001), with 7.6 bridging OH per nm²", "note": "4f7/2 of surface Hf bonded to 6 O, and to Cl of the species; its own record has a doubt; its sort is unchecked against measurements", "r²SCAN": -0.05, "HSE06": -0.05, "PBEsol": -0.05}], "agreement": {"margin": 0.1, "all methods": {"on_each_member's_sign": {"agree": 3, "disagree": 0, "too_close_to_tell": 1}, "on_each_pair's_order": {"agree": 5, "disagree": 0, "too_close_to_tell": 1}}, "HSE06 against r²SCAN": {"on_each_member's_sign": {"agree": 3, "disagree": 0, "too_close_to_tell": 1}, "on_each_pair's_order": {"agree": 5, "disagree": 0, "too_close_to_tell": 1}, "mean_difference": 0.0075, "mean_absolute_difference_as_percent_of_the_mean_size": 3.9, "mean_absolute_difference_in_changes_between_members_as_percent_of_their_mean_size": 4.0}, "PBEsol against r²SCAN": {"on_each_member's_sign": {"agree": 3, "disagree": 0, "too_close_to_tell": 1}, "on_each_pair's_order": {"agree": 5, "disagree": 0, "too_close_to_tell": 1}, "mean_difference": -0.0025, "mean_absolute_difference_as_percent_of_the_mean_size": 6.6, "mean_absolute_difference_in_changes_between_members_as_percent_of_their_mean_size": 8.5}}}]}